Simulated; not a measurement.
{"formula": "Na3Sr2EuBiSb2", "space_group": "Amm2", "property": "magnetic ground state among collinear orders", "method": {"name": "r²SCAN+rVV10", "program": "dft", "known_error": "On compounds whose moments are Eu's in our tests, it told rightly whether a magnet has a net moment or is an antiferromagnet in 40 of 65, gave a net moment to 25 of the 51 antiferromagnets, and gave moments to all 6 that have no magnetic order. Its competing phases and elements may have used any of our builds. Put on one zero, their energies agreed within 0.13 meV per atom in nine of ten, but about one magnetic run in fifty ended in another state."}, "notes": ["The moments are spins alone, and a site's is that within a sphere whose radius is about 0.4 of its atom's shortest bond.", "The values with spin–orbit coupling rest on a further run, with no atom moved and the spins started along c. All the others leave it out.", "r²SCAN can make the volume of a compound of divalent Eu 5% too small.", "r²SCAN puts europium's filled 4f states too high, so the real gap may be much wider than r²SCAN's.", "The ground state's two gaps alone don't show whether spin–orbit coupling has inverted the bands.", "With spin–orbit coupling a gap in r²SCAN+rVV10 is usually too narrow, unless the bands are inverted, so it needn't be nearer the real one than the gap without."], "caution": "Some of these results are doubtful; see the notes after them.", "structure": {"cell": {"a": 4.853, "b": 14.169, "c": 8.234}, "sites": [["Na", "2a", 0, 0, 0], ["Na", "4d", 0, 0.1221, 0.366], ["Sr", "4e", 0.5, 0.2112, 0.0313], ["Eu", "2b", 0.5, 0, 0.6628], ["Bi", "2b", 0.5, 0, 0.2476], ["Sb", "4d", 0, 0.1647, 0.7422]], "relaxed_in": "r²SCAN+rVV10", "starting_structure": "a calculated one from the Open Quantum Materials Database"}, "values": {"magnetic_order": "ferromagnetic", "kind_of_order_is_decided_in_this_method": false, "net_moment_μB_per_formula_unit": 7.0, "magnetisation_T": 0.29, "site_moments_μB": {"Eu": 6.96}, "with_spin_orbit": {"sizes_of_spin_moments_μB": {"Eu": 6.93}, "net_spin_moment_μB_per_formula_unit": 6.98}, "without_it_on_the_same_k_points": {"sizes_of_spin_moments_μB": {"Eu": 6.96}, "net_spin_moment_μB_per_formula_unit": 7.0}, "list_of_orders": [{"order": "parallel spins", "energy_meV_per_magnetic_atom": 0}, {"order": "spins opposed in none of the Eu–Eu pairs at 4.85 Å and half at 8.19 Å", "energy_meV_per_magnetic_atom": 0.3}, {"order": "spins opposed in none of the Eu–Eu pairs at 4.85 Å and all at 8.19 Å", "energy_meV_per_magnetic_atom": 0.3}, {"order": "spins opposed in all of the Eu–Eu pairs at 4.85 Å and all at 8.19 Å", "energy_meV_per_magnetic_atom": 2.7}]}, "ground_state": {"method": "r²SCAN+rVV10", "program": "dft", "energy_above_hull_meV_per_atom": 2}, "notes_on_the_results": {"notes": ["By their coarse meshes of k-points, the list's energies can be several meV off.", "The magnetic order is undecided, since the lowest states are too close to rank with confidence. One of them has opposed spins and no net moment, and the values are for another.", "This is the lowest state found from six collinear starts. The list's distances and energies, per Eu, are from rougher runs with fewer k-points, on the structure relaxed from parallel spins. With the full k-points, and relaxed only where that promised a gain, the best other state lies 0.2 meV per Eu higher. The gap depends on the order: in r²SCAN+rVV10 and on the same k-points, another state, with opposed spins and no net moment, has a gap that is 0.11 eV wider. In the rougher runs, an opposed order at +2.9 meV per Eu has a gap in r²SCAN+rVV10 that is 0.17 eV wider than parallel spins'. The list leaves out further states, from +2.8 up."]}}